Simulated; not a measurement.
{"formula": "InAl2Sb3", "space_group": "Cc", "property": "core-level binding energy in X-ray photoemission", "of": {"line": "In 3d5/2"}, "method": {"name": "HSE06 without the valence electrons' spin–orbit coupling, with a core electron taken out of one atom in a supercell of 36 atoms, and the valence electrons relaxed (ΔSCF)", "program": "dft", "known_error": "In our tests without moments, this calculation in HSE06 put 15 measured lines of elements past Ti too low by 0.4 to 2.8 eV, so only differences between one element's crystals should be set against measurements."}, "notes": ["The hole leaves the supercell charged. The DFT code adds 0.17 eV for its periodic images, with the electrons' permittivity of 11.2 to 11.4 that it gives in r²SCAN.", "Counted from the valence band's top, an energy tells as much of that top as of the atom's charge, and a spectrum that is counted from the Fermi level would lie higher.", "If the valence band's top is mainly of the p states of Sb, spin–orbit coupling would raise it, and the energy with it, by tenths of an eV.", "The energies are the calculation's own, with no measured line to set their scale. In the supercell, the DFT code's search for a lower state of the electrons was off. Satellites, vibrations and surfaces are left out.", "The remaining notes are on the crystal's structure and ground state.", "The gap in r²SCAN+rVV10 is typically 20 to 30% too narrow, by our tests.", "With spin–orbit coupling a gap in r²SCAN+rVV10 is usually too narrow, so it needn't be nearer the real one than the gap without."], "structure": {"cell": {"a": 7.675, "b": 13.308, "c": 7.675, "beta": 109.31}, "sites": [["In", "4a", 0, 0.0856, 0], ["Al", "4a", 0.0003, 0.253, 0.5006], ["Al", "4a", 0.0006, 0.4171, 1.0001], ["Sb", "4a", 0.1111, 0.4177, 0.3686], ["Sb", "4a", 0.1311, 0.2583, 0.8701], ["Sb", "4a", 0.1344, 0.0909, 0.3869]], "relaxed_in": "r²SCAN+rVV10", "starting_structure": "a calculated one from the Alexandria database"}, "values": {"binding_energy_from_the_valence_band_top_eV": 441.37, "counted_from": "the valence band's top"}, "ground_state": {"method": "r²SCAN+rVV10", "program": "dft", "energy_above_hull_meV_per_atom": 1, "magnetic_order": "none"}, "notes_on_the_results": {"notes": ["The same calculation in plain r²SCAN gives 443.91 eV. Part of that difference is the core's own, and alike in all of the element's crystals."]}, "run_times": {"this_property": ["HSE06 single point (12 atoms, 3×3×3 k-mesh): 32 s on 16 vCPUs (AMD EPYC).", "r²SCAN DFPT permittivity and Born charges with their ground state (12 atoms, 60 k-points, 8×8×8 k-mesh for the density and further k-points of its own for the field's response): 4.1 min on 16 vCPUs (AMD EPYC).", "pydefect, image-charge correction: 2 s on 4 vCPUs (Intel Xeon).", "HSE06 ΔSCF core-level binding energy from a ground state and a spin-polarised core-hole run (36 atoms, 9 k-points): 70 min on 32 vCPUs (AMD EPYC).", "r²SCAN+rVV10 single point (12 atoms, 3×3×3 k-mesh): 10 s on 4 vCPUs (AMD EPYC).", "r²SCAN single point (12 atoms, 3×3×3 k-mesh): 8 s on 4 vCPUs (AMD EPYC).", "r²SCAN ΔSCF core-level binding energy from a ground state and a spin-polarised core-hole run (36 atoms, 9 k-points): 57 s on 16 vCPUs (AMD EPYC).", "Together these used 39 vCPU-hours."]}}